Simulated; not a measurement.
{"formula": "Hf6CuSb2", "space_group": "P-62m", "property": "relaxed structure and formation energy", "method": {"name": "r²SCAN", "program": "dft", "known_error": "On compounds other than oxides and halides in our tests, it missed measured formation enthalpies by 0.06 eV per atom and volumes by 1.6% on average. Its competing phases and elements may have used any of our builds. Put on one zero, their energies agreed within 0.13 meV per atom in nine of ten, but about one magnetic run in fifty ended in another state."}, "notes": ["A learned potential took the relaxation's first steps, and DFT finished it. No distortion of lower symmetry was looked for, except any that an order of spins or orbitals brings, so the crystal may be unstable against one.", "The values with spin–orbit coupling rest on a further run, with no atom moved. All the others leave it out.", "The hull is built from a list of measured and predicted phases of these elements, in the same method. Most of those were relaxed by a learned potential and then loosely by DFT, which in a few left the potential's cell as it was.", "In our tests the cohesive energies of 22 transition metals missed by 0.4 eV per atom on average, and a compound carries its elements' errors in proportion.", "The states at the Fermi level are averaged over about 0.1 eV.", "A label such as Hf1 counts that element's sites, in the structure's order.", "The formation energy is relative to hcp Hf, fcc Cu and rhombohedral Sb.", "Our list of phases has no other structure of this formula, so none was compared."], "structure": {"cell": {"a": 7.616, "c": 3.715}, "sites": [["Hf", "3f", 0.3996, 0, 0], ["Hf", "3g", 0.7592, 0, 0.5], ["Cu", "1a", 0, 0, 0], ["Sb", "2d", "1/3", "2/3", 0.5]], "relaxed_in": "r²SCAN", "before_relaxation": {"source": "a calculated one from the Alexandria database", "space_group": "P-62m", "cell": {"a": 7.666, "c": 3.716}, "sites": [["Hf", "3f", 0.3982, 0, 0], ["Hf", "3g", 0.7582, 0, 0.5], ["Cu", "1a", 0, 0, 0], ["Sb", "2d", "1/3", "2/3", 0.5]]}}, "values": {"formation_energy_eV_per_atom": -0.461, "energy_above_hull_meV_per_atom": 0, "cohesive_energy_eV_per_atom": 5.7, "band_gap_eV": 0.0, "states_at_fermi_level_per_eV_per_atom": 0.65, "unenhanced_sommerfeld_coefficient_mJ_per_K2_per_mol_of_atoms": 1.53, "density_g_per_cm3": 12.26, "volume_Å3_per_atom": 20.74, "magnetic_order": "none", "formation_energy_with_spin_orbit_eV_per_atom": -0.463, "band_gap_with_spin_orbit_eV": 0.0, "states_at_fermi_level_with_spin_orbit_per_eV_per_atom": 0.65, "dimensions_of_bonding": 3, "is_polar": false, "nearest_neighbours_Å": {"Hf–Cu": 2.61, "Hf–Sb": 2.95}, "neighbours": {"Hf1": "4 Sb at 2.98 Å, 1 Cu at 3.04 Å and 8 Hf (4 at 3.24, 2 at 3.31 and 2 at 3.72 Å)", "Hf2": "2 Cu at 2.61 Å (91° apart), 2 Sb at 2.95 Å and 10 Hf (8 at 3.18 to 3.31 and 2 at 3.72 Å)", "Cu": "9 Hf (6 at 2.61 and 3 at 3.04 Å)", "Sb": "9 Hf (3 at 2.95 and 6 at 2.98 Å)"}, "shortest_distances_of_other_pairs_Å": {"Cu–Cu": 3.72, "Sb–Sb": 3.72}, "lowest_mixture_of_other_formulas": [{"formula": "Hf10CuSb5", "space_group": "I422", "share_of_atoms": 0.508, "formation_energy_eV_per_atom": -0.533, "structure_is_by_analogy": true}, {"formula": "Hf3Sb", "space_group": "I-4", "share_of_atoms": 0.254, "formation_energy_eV_per_atom": -0.439, "structure_is_from": "the Materials Project"}, {"formula": "Hf2Cu", "space_group": "I4/mmm", "share_of_atoms": 0.238, "formation_energy_eV_per_atom": -0.153, "structure_is_from": "the Materials Project"}], "energy_above_that_mixture_meV_per_atom": -42}, "notes_on_the_results": {"notes": ["The relaxed crystal is itself among the listed phases, one from Alexandria.", "No lower state came from starting with parallel or opposed spins."]}, "run_times": {"relaxation_and_ground_state": ["The learned potential PET-MAD, first guess at the structure, which DFT may not use (9 atoms): 12 s on 4 vCPUs (AMD EPYC).", "r²SCAN single point, 10 runs (9 atoms): from 18 s (250 k-points, light settings) to 48 s (250 k-points, spin-polarised, light settings) on 4 vCPUs (AMD EPYC), summing to 5.2 min.", "r²SCAN single point, 2 runs (18 atoms, spin-polarised, light settings): 27 s (5×5×5 k-mesh) and 53 s (180 k-points) on 16 vCPUs (AMD EPYC).", "r²SCAN relaxation (9 atoms, 250 k-points, 5 steps): 37 s on 4 vCPUs (AMD EPYC).", "r²SCAN relaxation (9 atoms, 637 k-points, 4 steps): 18 s on 16 vCPUs (AMD EPYC).", "r²SCAN single point with band energies (9 atoms, 275 k-points, bands at 132 k-points): 15 s on 16 vCPUs (AMD EPYC).", "r²SCAN single point with density of states (9 atoms, 128 k-points, 1,024-point k-mesh for the density of states): 31 s on 4 vCPUs (AMD EPYC).", "r²SCAN+SOC single point with density of states (9 atoms, 128 k-points, 1,024-point k-mesh for the density of states): 41 s on 16 vCPUs (AMD EPYC).", "Together these used 67 vCPU-minutes."]}}